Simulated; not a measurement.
{"formula": "AgSnO(AsO4)", "space_group": "C2/c", "property": "point defect", "of": {"defect": "Sn vacancy"}, "method": {"name": "HSE06 supercell at one k-point, with the atoms held where r²SCAN left them after a search in PBEsol, and corrected for its size", "program": "VASP 6.6.1, with our DFT code for the band gap and the permittivities, and pydefect 0.10.1 for the correction"}, "notes": ["Charges from +2 to −4 were calculated, in a supercell of 80 atoms whose images lie 10.4 Å apart. There, at one mean-value k-point, away from Γ, VASP relaxed 54 defect structures with PBEsol, and then, with r²SCAN, the best at each charge that the defect held. A relaxation stops, often at its first step in the second functional, once it is predicted to gain under 4 meV more in the first or 8 meV in the second, and that gain is counted. One that runs out of steps may have up to 50 meV left. The size correction (after Kumagai and Oba) uses a static permittivity of 9.2 to 11.6 by axis.", "The remaining notes are on the crystal's structure and ground state.", "r²SCAN puts Cu's and Ag's filled d levels too high, so such a compound's gap is typically 0.8 to 1.5 eV too narrow, and can close."], "caution": "Some of these results are doubtful; see the notes after them.", "values": {"stable_charges": null, "transition_levels": null}, "structure": {"cell": {"a": 6.998, "b": 9.05, "c": 7.32, "beta": 114.95}, "sites": [["Ag", "4e", 0, 0.3321, 0.25], ["Sn", "4a", 0, 0, 0], ["As", "4e", 0, 0.6819, 0.25], ["O", "4e", 0, 0.0788, 0.25], ["O", "8f", 0.1032, 0.2114, 0.6235], ["O", "8f", 0.1838, 0.4315, 0.9159]], "relaxed_in": "r²SCAN", "starting_structure": "a calculated one from the Alexandria database"}, "ground_state": {"method": "r²SCAN", "program": "our DFT code", "energy_above_hull_meV_per_atom": 2, "magnetic_order": "none"}, "notes_on_the_results": {"notes": ["VASP then ran HSE06 on four of the defect's structures and on the perfect cell, with the atoms held. Those are the states that were stable in r²SCAN or might become so, and the hybrid hasn't tested any other charge. The valence-band top is the perfect cell's highest level, moved by r²SCAN's step from its k-point to the true top, and the gap of 2.3 eV is HSE06's by our DFT code. These values leave out spin–orbit coupling, which narrows the ground state's gap by 0.05 eV.", "Its levels in HSE06 aren't settled, since not every run finished soundly.", "Counting from the valence-band top, the study from r²SCAN's energies, in the same gap, has (+1/−1) unsettled at 0.30 eV; (−1/−2) at 0.41 eV. Not all of that study's levels are settled.", "These further numbers aren't settled. By HSE06's own states, at −1 and −2, (−1/−2) lies 0.87 eV above the valence-band top."], "on_the_method": {"known_error": "This sort of defect wasn't checked systematically, but donors' levels deeper than 0.1 eV were 0.3 eV from measured ones on average, and anion vacancies' 0.5 eV."}}, "run_times": {"this_property": ["Our DFT code, r²SCAN single point (16 atoms, 45 k-points): 6 s on 4 vCPUs (AMD EPYC).", "Our DFT code, HSE06 single point with band energies (16 atoms, 84 k-points, bands at 2 k-points): 1.9 min on 16 vCPUs (AMD EPYC).", "Our DFT code, r²SCAN single point with band energies (16 atoms, 100 k-points, bands at 4 k-points): 13 s on 4 vCPUs (AMD EPYC).", "Our DFT code, r²SCAN DFPT Γ-point phonons, permittivity and Born charges with their ground state (16 atoms, 120 k-points, further k-points of its own for the field's response): 1.8 min on 16 vCPUs (AMD EPYC).", "pydefect, finite-size charge corrections, 58 runs: 2 to 4 s each on 4 vCPUs, summing to 2.3 min.", "Its runs, timed or not, include those on the perfect crystal, and the semilocal search for the defect's structures."]}}